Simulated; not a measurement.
{"series": "N at the O vacancy of amorphous InGaZnO₄ in a stack of amorphous Al₂O₃ on amorphous InGaZnO₄, by its depth at interface 2, amorphous InGaZnO₄ over amorphous Al₂O₃", "what_changes": "its depth, and with it the local bonds and strain, which differ from site to site", "about": "These values are gathered from the members' own records, and the series may have further members that aren't given here. A pair of members is compared in the methods that have both. The methods disagree on it if two put it in opposite orders, each by more than any stated margin, and it's otherwise too close to tell if one is within that margin. Signs are counted likewise. A percentage is null where the mean size is within the margin. Agreement between methods doesn't show that they're right.", "quantities": [{"quantity": "the binding energy against the free atoms or radicals, in eV, with the Fermi level at mid-gap in amorphous InGaZnO₄", "methods_and_checks": ["Plane-wave PAW DFT, with waves that fade out about a cutoff of 510 eV and end at 561, the one k-point (¼, ¼, ¼) and 0.01 eV of Gaussian smearing. The meta-GGA r²SCAN and the screened hybrid HSE06 each relaxed all the atoms, at a fixed lattice. The learned potential PET-MAD proposed the forms. Each defect is in its lowest held charge, and a group such as OH is whole unless a note says otherwise. A layer's band edges are calculated apart, in the same functional on a k-mesh, and lined up by the potential at its inner atoms. They are the bulk material's, and lack a thin layer's confinement, though a monolayer's are those of the lone sheet. A crystal's have r²SCAN's shift from spin–orbit coupling, which nothing else has, and a glass's lie in the tails of its bands. Against 10 measured activation energies of H₂'s reaction with dangling bonds and of the H's loss, with zero-point terms, HSE06 was 0.35 eV off on average (16% of their size). That missed our marks, but beat predicting no change between like cases. The others' mean misses were: HISS 0.36 eV (17%), r²SCAN 0.39 eV (18%). At the Si and Ge of a channel, its barriers counted from H₂ in the gas were on average 0.33 eV too low (21%), and its energies to free an H atom 0.48 eV too high (18%). Some of the measured barriers count from H₂ dissolved in the oxide, which could move that first error by 0.1 eV (6%) either way. Those are all in Si, SiGe, SiC or SiO₂, and no other material's, passivant's or step's energy was checked. r²SCAN's anharmonic X–H stretches were on average 2.6% from 12 measured ones, some of them on free surfaces. That failed our check, as it did no better between like cases than predicting no change. Against 10 measured levels of dangling bonds at Si and SiC under SiO₂, HSE06 was 0.58 eV off on average (28% of the gap). That failed our check, as it did no better between like cases than predicting no change. On Si its +1/0 levels were on average 0.31 eV too low (28%), and its 0/−1 levels 0.13 eV too high (12%). Against 46 measured levels of main-group defects in bulk crystals, placed in the middle of such stacks' channels, HSE06 gave a value for 43, and was 0.13 eV off on average (7% of the gap). That missed our marks, but beat predicting no change between like cases. Against 24 measured levels of transition metals placed likewise, HSE06 was 0.18 eV off on average (13% of the gap). That passed our check. Against 9 measured levels in insulators, which are less surely assigned, HSE06 gave a value for 7, and was 0.54 eV off on average (8% of the insulator's calculated gap), mostly too low. That missed our marks, but beat predicting no change between like cases. Against 36 measured valence offsets at insulators, HSE06 was 0.73 eV off on average (36% of their size), mostly too low. That missed our marks, but beat predicting no change between like cases. HSE06's isotropic hyperfine couplings were a median of 22% from 9 measured ones. That missed our marks, but beat predicting no change between like cases. For amorphous Al₂O₃ on amorphous InGaZnO₄, the HSE06 barrier for holes from amorphous InGaZnO₄ into amorphous Al₂O₃, as a mean over its interfaces, is 1.21 eV (127%) under one laboratory's measurement, and has the opposite sign, so which side's band edge is the higher is probably wrong here."], "members": [{"member": "at a depth of 0.7 Å (O135, which was bonded to one Al, one Ga and one In)", "note": "At mid-gap HSE06 has the charge +2 when bare, and +1 with the passivant. In HSE06's charge +5 the passivant has left the vacancy's neighbours, and bonds only to O257 and O256. That charge's energies and levels are those of the open vacancy with the passivant beside it. In HSE06's charge +4 the passivant has left the vacancy's neighbours, and bonds only to O257 and O256. That charge's energies and levels are those of the open vacancy with the passivant beside it. With the passivant: In HSE06 these atoms have left their sites in the clean stack, by up to 1.9 Å: in charge +5 and +4, O236; in charge +3 and +2, N271. The energies and levels of such a charge include that rearrangement. With the passivant: In HSE06's charge +5 and +4 the stack has rebonded well beyond the defect, and an atom over 5 Å away has moved by over 1 Å. Its energy and levels include that rearrangement. With the passivant: In HSE06 the far atoms' potential fits the model of charge +5 and +4 poorly, so its correction is less sure.", "r²SCAN": 2.96}, {"member": "at a depth of 1.6 Å (O109, which was bonded to two In and two Zn)", "note": "At mid-gap HSE06 has the charge +2 when bare, and +4 with the passivant. In HSE06's charge +5 the passivant has left the vacancy's neighbours, and bonds only to O256 and O126. The vacancy has itself moved or spread, so that charge's energies and levels include a rearrangement, which the bare defect's may lack. Bare: In HSE06's charge +2 and +1 the stack has rebonded well beyond the defect, and an atom over 5 Å away has moved by over 1 Å. Its energy and levels include that rearrangement. With the passivant: In HSE06 these atoms have left their sites in the clean stack, by up to 2.6 Å: in charge +5, +4 and +3, In35, O224 and O258; in charge +2, In35. The energies and levels of such a charge include that rearrangement. With the passivant: In charge +4 the atoms ended in different forms in HSE06 and r²SCAN, so part of their difference is one of structure. With the passivant: In HSE06's charge +5, +4 and +3 the stack has rebonded well beyond the defect, and an atom over 5 Å away has moved by over 1 Å. Its energy and levels include that rearrangement. With the passivant: In HSE06 the far atoms' potential fits the model of charge +5 and +3 poorly, so its correction is less sure.", "r²SCAN": 3.1}, {"member": "at a depth of 2.5 Å (O76, which was bonded to two In, one Ga and one Zn)", "note": "At mid-gap HSE06 has the charge +2 when bare, and +4 with the passivant. Bare: In r²SCAN charge +2 lies 2.48 eV lower, by its relaxation alone, once the defect has moved to a site nearby, which isn't counted here. Bare: In r²SCAN charge +1 lies 0.47 eV lower, by its relaxation alone, once the defect has moved to a site nearby, which isn't counted here. Bare: In charge +1 the atoms ended in different forms in HSE06 and r²SCAN, so part of their difference is one of structure. With the passivant: In HSE06 these atoms have left their sites in the clean stack, by up to 2.6 Å: in charge +5, +4 and +3, In24, Zn45, Zn48, O93 and O128; in charge +2, Zn45, Zn48, O93 and O128; in charge +1, O93 and O128; in charge −1, O93. The energies and levels of such a charge include that rearrangement. With the passivant: In charge +3 the atoms ended in different forms in HSE06 and r²SCAN, so part of their difference is one of structure. With the passivant: In HSE06's charge +5, +4, +3, +2 and +1 the stack has rebonded well beyond the defect, and an atom over 5 Å away has moved by over 1 Å. Its energy and levels include that rearrangement. With the passivant: In HSE06 the far atoms' potential fits the model of charge +5, +4 and +3 poorly, so its correction is less sure. ", "HSE06": 5.1, "HISS": 5.03, "r²SCAN": 4.22}, {"member": "at a depth of 6.6 Å (O95, which was bonded to two Ga, one In and one Zn)", "note": "At mid-gap HSE06 has the charge +2 when bare, and +5 with the passivant. In HSE06's charge +5, +4 and +3 the passivated vacancy has moved or spread, by the test that the bare one has. Such a charge's energies and levels include that rearrangement. Bare: In HSE06 these atoms have left their sites in the clean stack, by up to 1.8 Å: in charge +1, Zn60 and O242; in charge 0, Zn60, O140 and O242. The energies and levels of such a charge include that rearrangement. With the passivant: In HSE06 charge +2 lies 0.36 eV lower, by its relaxation alone, once the defect has moved to a site nearby, which isn't counted here. With the passivant: In HSE06 these atoms have left their sites in the clean stack, by up to 2.7 Å: in charge +5 and +4, N271, Zn60, O75, O140 and O243; in charge +3, N271 and O140; in charge +2, N271; in charge +1, N271 and Zn60; in charge −1, Zn60. The energies and levels of such a charge include that rearrangement. With the passivant: In charge +5 and +1 the atoms ended in different forms in HSE06 and r²SCAN, so part of their difference is one of structure. With the passivant: In HSE06's charge +5, +4 and −1 the stack has rebonded well beyond the defect, and an atom over 5 Å away has moved by over 1 Å. Its energy and levels include that rearrangement. With the passivant: In HSE06 the far atoms' potential fits the model of charge +5, +4 and +3 poorly, so its correction is less sure.", "r²SCAN": 2.49}]}, {"quantity": "the energy that passivation takes up, in eV, with atoms exchanged with their elements and the Fermi level at mid-gap in amorphous InGaZnO₄", "methods_and_checks": ["Plane-wave PAW DFT, with waves that fade out about a cutoff of 510 eV and end at 561, the one k-point (¼, ¼, ¼) and 0.01 eV of Gaussian smearing. The meta-GGA r²SCAN and the screened hybrid HSE06 each relaxed all the atoms, at a fixed lattice. The learned potential PET-MAD proposed the forms. Each defect is in its lowest held charge, and a group such as OH is whole unless a note says otherwise. A layer's band edges are calculated apart, in the same functional on a k-mesh, and lined up by the potential at its inner atoms. They are the bulk material's, and lack a thin layer's confinement, though a monolayer's are those of the lone sheet. A crystal's have r²SCAN's shift from spin–orbit coupling, which nothing else has, and a glass's lie in the tails of its bands. Against 10 measured activation energies of H₂'s reaction with dangling bonds and of the H's loss, with zero-point terms, HSE06 was 0.35 eV off on average (16% of their size). That missed our marks, but beat predicting no change between like cases. The others' mean misses were: HISS 0.36 eV (17%), r²SCAN 0.39 eV (18%). At the Si and Ge of a channel, its barriers counted from H₂ in the gas were on average 0.33 eV too low (21%), and its energies to free an H atom 0.48 eV too high (18%). Some of the measured barriers count from H₂ dissolved in the oxide, which could move that first error by 0.1 eV (6%) either way. Those are all in Si, SiGe, SiC or SiO₂, and no other material's, passivant's or step's energy was checked. r²SCAN's anharmonic X–H stretches were on average 2.6% from 12 measured ones, some of them on free surfaces. That failed our check, as it did no better between like cases than predicting no change. Against 10 measured levels of dangling bonds at Si and SiC under SiO₂, HSE06 was 0.58 eV off on average (28% of the gap). That failed our check, as it did no better between like cases than predicting no change. On Si its +1/0 levels were on average 0.31 eV too low (28%), and its 0/−1 levels 0.13 eV too high (12%). Against 46 measured levels of main-group defects in bulk crystals, placed in the middle of such stacks' channels, HSE06 gave a value for 43, and was 0.13 eV off on average (7% of the gap). That missed our marks, but beat predicting no change between like cases. Against 24 measured levels of transition metals placed likewise, HSE06 was 0.18 eV off on average (13% of the gap). That passed our check. Against 9 measured levels in insulators, which are less surely assigned, HSE06 gave a value for 7, and was 0.54 eV off on average (8% of the insulator's calculated gap), mostly too low. That missed our marks, but beat predicting no change between like cases. Against 36 measured valence offsets at insulators, HSE06 was 0.73 eV off on average (36% of their size), mostly too low. That missed our marks, but beat predicting no change between like cases. HSE06's isotropic hyperfine couplings were a median of 22% from 9 measured ones. That missed our marks, but beat predicting no change between like cases. For amorphous Al₂O₃ on amorphous InGaZnO₄, the HSE06 barrier for holes from amorphous InGaZnO₄ into amorphous Al₂O₃, as a mean over its interfaces, is 1.21 eV (127%) under one laboratory's measurement, and has the opposite sign, so which side's band edge is the higher is probably wrong here."], "members": [{"member": "at a depth of 0.7 Å (O135, which was bonded to one Al, one Ga and one In)", "note": "At mid-gap HSE06 has the charge +2 when bare, and +1 with the passivant. In HSE06's charge +5 the passivant has left the vacancy's neighbours, and bonds only to O257 and O256. That charge's energies and levels are those of the open vacancy with the passivant beside it. In HSE06's charge +4 the passivant has left the vacancy's neighbours, and bonds only to O257 and O256. That charge's energies and levels are those of the open vacancy with the passivant beside it. With the passivant: In HSE06 these atoms have left their sites in the clean stack, by up to 1.9 Å: in charge +5 and +4, O236; in charge +3 and +2, N271. The energies and levels of such a charge include that rearrangement. With the passivant: In HSE06's charge +5 and +4 the stack has rebonded well beyond the defect, and an atom over 5 Å away has moved by over 1 Å. Its energy and levels include that rearrangement. With the passivant: In HSE06 the far atoms' potential fits the model of charge +5 and +4 poorly, so its correction is less sure.", "r²SCAN": 1.83}, {"member": "at a depth of 1.6 Å (O109, which was bonded to two In and two Zn)", "note": "At mid-gap HSE06 has the charge +2 when bare, and +4 with the passivant. In HSE06's charge +5 the passivant has left the vacancy's neighbours, and bonds only to O256 and O126. The vacancy has itself moved or spread, so that charge's energies and levels include a rearrangement, which the bare defect's may lack. Bare: In HSE06's charge +2 and +1 the stack has rebonded well beyond the defect, and an atom over 5 Å away has moved by over 1 Å. Its energy and levels include that rearrangement. With the passivant: In HSE06 these atoms have left their sites in the clean stack, by up to 2.6 Å: in charge +5, +4 and +3, In35, O224 and O258; in charge +2, In35. The energies and levels of such a charge include that rearrangement. With the passivant: In charge +4 the atoms ended in different forms in HSE06 and r²SCAN, so part of their difference is one of structure. With the passivant: In HSE06's charge +5, +4 and +3 the stack has rebonded well beyond the defect, and an atom over 5 Å away has moved by over 1 Å. Its energy and levels include that rearrangement. With the passivant: In HSE06 the far atoms' potential fits the model of charge +5 and +3 poorly, so its correction is less sure.", "r²SCAN": 1.69}, {"member": "at a depth of 2.5 Å (O76, which was bonded to two In, one Ga and one Zn)", "note": "At mid-gap HSE06 has the charge +2 when bare, and +4 with the passivant. Bare: In r²SCAN charge +2 lies 2.48 eV lower, by its relaxation alone, once the defect has moved to a site nearby, which isn't counted here. Bare: In r²SCAN charge +1 lies 0.47 eV lower, by its relaxation alone, once the defect has moved to a site nearby, which isn't counted here. Bare: In charge +1 the atoms ended in different forms in HSE06 and r²SCAN, so part of their difference is one of structure. With the passivant: In HSE06 these atoms have left their sites in the clean stack, by up to 2.6 Å: in charge +5, +4 and +3, In24, Zn45, Zn48, O93 and O128; in charge +2, Zn45, Zn48, O93 and O128; in charge +1, O93 and O128; in charge −1, O93. The energies and levels of such a charge include that rearrangement. With the passivant: In charge +3 the atoms ended in different forms in HSE06 and r²SCAN, so part of their difference is one of structure. With the passivant: In HSE06's charge +5, +4, +3, +2 and +1 the stack has rebonded well beyond the defect, and an atom over 5 Å away has moved by over 1 Å. Its energy and levels include that rearrangement. With the passivant: In HSE06 the far atoms' potential fits the model of charge +5, +4 and +3 poorly, so its correction is less sure. ", "HSE06": -0.2}, {"member": "at a depth of 6.6 Å (O95, which was bonded to two Ga, one In and one Zn)", "note": "At mid-gap HSE06 has the charge +2 when bare, and +5 with the passivant. In HSE06's charge +5, +4 and +3 the passivated vacancy has moved or spread, by the test that the bare one has. Such a charge's energies and levels include that rearrangement. Bare: In HSE06 these atoms have left their sites in the clean stack, by up to 1.8 Å: in charge +1, Zn60 and O242; in charge 0, Zn60, O140 and O242. The energies and levels of such a charge include that rearrangement. With the passivant: In HSE06 charge +2 lies 0.36 eV lower, by its relaxation alone, once the defect has moved to a site nearby, which isn't counted here. With the passivant: In HSE06 these atoms have left their sites in the clean stack, by up to 2.7 Å: in charge +5 and +4, N271, Zn60, O75, O140 and O243; in charge +3, N271 and O140; in charge +2, N271; in charge +1, N271 and Zn60; in charge −1, Zn60. The energies and levels of such a charge include that rearrangement. With the passivant: In charge +5 and +1 the atoms ended in different forms in HSE06 and r²SCAN, so part of their difference is one of structure. With the passivant: In HSE06's charge +5, +4 and −1 the stack has rebonded well beyond the defect, and an atom over 5 Å away has moved by over 1 Å. Its energy and levels include that rearrangement. With the passivant: In HSE06 the far atoms' potential fits the model of charge +5, +4 and +3 poorly, so its correction is less sure."}]}, {"quantity": "the level +5/+4 with the passivant, in eV over the valence edge of amorphous InGaZnO₄", "methods_and_checks": ["Plane-wave PAW DFT, with waves that fade out about a cutoff of 510 eV and end at 561, the one k-point (¼, ¼, ¼) and 0.01 eV of Gaussian smearing. The meta-GGA r²SCAN and the screened hybrid HSE06 each relaxed all the atoms, at a fixed lattice. The learned potential PET-MAD proposed the forms. Each defect is in its lowest held charge, and a group such as OH is whole unless a note says otherwise. A layer's band edges are calculated apart, in the same functional on a k-mesh, and lined up by the potential at its inner atoms. They are the bulk material's, and lack a thin layer's confinement, though a monolayer's are those of the lone sheet. A crystal's have r²SCAN's shift from spin–orbit coupling, which nothing else has, and a glass's lie in the tails of its bands. Against 10 measured activation energies of H₂'s reaction with dangling bonds and of the H's loss, with zero-point terms, HSE06 was 0.35 eV off on average (16% of their size). That missed our marks, but beat predicting no change between like cases. The others' mean misses were: HISS 0.36 eV (17%), r²SCAN 0.39 eV (18%). At the Si and Ge of a channel, its barriers counted from H₂ in the gas were on average 0.33 eV too low (21%), and its energies to free an H atom 0.48 eV too high (18%). Some of the measured barriers count from H₂ dissolved in the oxide, which could move that first error by 0.1 eV (6%) either way. Those are all in Si, SiGe, SiC or SiO₂, and no other material's, passivant's or step's energy was checked. r²SCAN's anharmonic X–H stretches were on average 2.6% from 12 measured ones, some of them on free surfaces. That failed our check, as it did no better between like cases than predicting no change. Against 10 measured levels of dangling bonds at Si and SiC under SiO₂, HSE06 was 0.58 eV off on average (28% of the gap). That failed our check, as it did no better between like cases than predicting no change. On Si its +1/0 levels were on average 0.31 eV too low (28%), and its 0/−1 levels 0.13 eV too high (12%). Against 46 measured levels of main-group defects in bulk crystals, placed in the middle of such stacks' channels, HSE06 gave a value for 43, and was 0.13 eV off on average (7% of the gap). That missed our marks, but beat predicting no change between like cases. Against 24 measured levels of transition metals placed likewise, HSE06 was 0.18 eV off on average (13% of the gap). That passed our check. Against 9 measured levels in insulators, which are less surely assigned, HSE06 gave a value for 7, and was 0.54 eV off on average (8% of the insulator's calculated gap), mostly too low. That missed our marks, but beat predicting no change between like cases. Against 36 measured valence offsets at insulators, HSE06 was 0.73 eV off on average (36% of their size), mostly too low. That missed our marks, but beat predicting no change between like cases. HSE06's isotropic hyperfine couplings were a median of 22% from 9 measured ones. That missed our marks, but beat predicting no change between like cases. For amorphous Al₂O₃ on amorphous InGaZnO₄, the HSE06 barrier for holes from amorphous InGaZnO₄ into amorphous Al₂O₃, as a mean over its interfaces, is 1.21 eV (127%) under one laboratory's measurement, and has the opposite sign, so which side's band edge is the higher is probably wrong here."], "members": [{"member": "at a depth of 0.7 Å (O135, which was bonded to one Al, one Ga and one In)", "note": "In HSE06 these two charges are never the lowest together. In HSE06's charge +5 the passivant has left the vacancy's neighbours, and bonds only to O257 and O256. That charge's energies and levels are those of the open vacancy with the passivant beside it. In HSE06's charge +4 the passivant has left the vacancy's neighbours, and bonds only to O257 and O256. That charge's energies and levels are those of the open vacancy with the passivant beside it. With the passivant: In HSE06 these atoms have left their sites in the clean stack, by up to 1.9 Å: in charge +5 and +4, O236; in charge +3 and +2, N271. The energies and levels of such a charge include that rearrangement. With the passivant: In HSE06's charge +5 and +4 the stack has rebonded well beyond the defect, and an atom over 5 Å away has moved by over 1 Å. Its energy and levels include that rearrangement. With the passivant: In HSE06 the far atoms' potential fits the model of charge +5 and +4 poorly, so its correction is less sure.", "HSE06": 1.47, "HISS": 1.77, "TASK": 0.98, "r²SCAN": 0.55}, {"member": "at a depth of 1.6 Å (O109, which was bonded to two In and two Zn)", "note": "In HSE06's charge +5 the passivant has left the vacancy's neighbours, and bonds only to O256 and O126. The vacancy has itself moved or spread, so that charge's energies and levels include a rearrangement, which the bare defect's may lack. Bare: In HSE06's charge +2 and +1 the stack has rebonded well beyond the defect, and an atom over 5 Å away has moved by over 1 Å. Its energy and levels include that rearrangement. With the passivant: In HSE06 these atoms have left their sites in the clean stack, by up to 2.6 Å: in charge +5, +4 and +3, In35, O224 and O258; in charge +2, In35. The energies and levels of such a charge include that rearrangement. With the passivant: In charge +4 the atoms ended in different forms in HSE06 and r²SCAN, so part of their difference is one of structure. With the passivant: In HSE06's charge +5, +4 and +3 the stack has rebonded well beyond the defect, and an atom over 5 Å away has moved by over 1 Å. Its energy and levels include that rearrangement. With the passivant: In HSE06 the far atoms' potential fits the model of charge +5 and +3 poorly, so its correction is less sure.", "HSE06": 0.92, "HISS": 1.19, "TASK": 0.21, "r²SCAN": 0.52}, {"member": "at a depth of 2.5 Å (O76, which was bonded to two In, one Ga and one Zn)", "note": "Bare: In r²SCAN charge +2 lies 2.48 eV lower, by its relaxation alone, once the defect has moved to a site nearby, which isn't counted here. Bare: In r²SCAN charge +1 lies 0.47 eV lower, by its relaxation alone, once the defect has moved to a site nearby, which isn't counted here. Bare: In charge +1 the atoms ended in different forms in HSE06 and r²SCAN, so part of their difference is one of structure. With the passivant: In HSE06 these atoms have left their sites in the clean stack, by up to 2.6 Å: in charge +5, +4 and +3, In24, Zn45, Zn48, O93 and O128; in charge +2, Zn45, Zn48, O93 and O128; in charge +1, O93 and O128; in charge −1, O93. The energies and levels of such a charge include that rearrangement. With the passivant: In charge +3 the atoms ended in different forms in HSE06 and r²SCAN, so part of their difference is one of structure. With the passivant: In HSE06's charge +5, +4, +3, +2 and +1 the stack has rebonded well beyond the defect, and an atom over 5 Å away has moved by over 1 Å. Its energy and levels include that rearrangement. With the passivant: In HSE06 the far atoms' potential fits the model of charge +5, +4 and +3 poorly, so its correction is less sure. ", "HSE06": 0.84, "HISS": 1.14, "TASK": 0.16, "r²SCAN": -0.05}, {"member": "at a depth of 6.6 Å (O95, which was bonded to two Ga, one In and one Zn)", "note": "In HSE06 these two charges are never the lowest together. In HSE06's charge +5, +4 and +3 the passivated vacancy has moved or spread, by the test that the bare one has. Such a charge's energies and levels include that rearrangement. Bare: In HSE06 these atoms have left their sites in the clean stack, by up to 1.8 Å: in charge +1, Zn60 and O242; in charge 0, Zn60, O140 and O242. The energies and levels of such a charge include that rearrangement. With the passivant: In HSE06 charge +2 lies 0.36 eV lower, by its relaxation alone, once the defect has moved to a site nearby, which isn't counted here. With the passivant: In HSE06 these atoms have left their sites in the clean stack, by up to 2.7 Å: in charge +5 and +4, N271, Zn60, O75, O140 and O243; in charge +3, N271 and O140; in charge +2, N271; in charge +1, N271 and Zn60; in charge −1, Zn60. The energies and levels of such a charge include that rearrangement. With the passivant: In charge +5 and +1 the atoms ended in different forms in HSE06 and r²SCAN, so part of their difference is one of structure. With the passivant: In HSE06's charge +5, +4 and −1 the stack has rebonded well beyond the defect, and an atom over 5 Å away has moved by over 1 Å. Its energy and levels include that rearrangement. With the passivant: In HSE06 the far atoms' potential fits the model of charge +5, +4 and +3 poorly, so its correction is less sure.", "r²SCAN": 0.72}]}, {"quantity": "the level +4/+3 with the passivant, in eV over the valence edge of amorphous InGaZnO₄", "methods_and_checks": ["Plane-wave PAW DFT, with waves that fade out about a cutoff of 510 eV and end at 561, the one k-point (¼, ¼, ¼) and 0.01 eV of Gaussian smearing. The meta-GGA r²SCAN and the screened hybrid HSE06 each relaxed all the atoms, at a fixed lattice. The learned potential PET-MAD proposed the forms. Each defect is in its lowest held charge, and a group such as OH is whole unless a note says otherwise. A layer's band edges are calculated apart, in the same functional on a k-mesh, and lined up by the potential at its inner atoms. They are the bulk material's, and lack a thin layer's confinement, though a monolayer's are those of the lone sheet. A crystal's have r²SCAN's shift from spin–orbit coupling, which nothing else has, and a glass's lie in the tails of its bands. Against 10 measured activation energies of H₂'s reaction with dangling bonds and of the H's loss, with zero-point terms, HSE06 was 0.35 eV off on average (16% of their size). That missed our marks, but beat predicting no change between like cases. The others' mean misses were: HISS 0.36 eV (17%), r²SCAN 0.39 eV (18%). At the Si and Ge of a channel, its barriers counted from H₂ in the gas were on average 0.33 eV too low (21%), and its energies to free an H atom 0.48 eV too high (18%). Some of the measured barriers count from H₂ dissolved in the oxide, which could move that first error by 0.1 eV (6%) either way. Those are all in Si, SiGe, SiC or SiO₂, and no other material's, passivant's or step's energy was checked. r²SCAN's anharmonic X–H stretches were on average 2.6% from 12 measured ones, some of them on free surfaces. That failed our check, as it did no better between like cases than predicting no change. Against 10 measured levels of dangling bonds at Si and SiC under SiO₂, HSE06 was 0.58 eV off on average (28% of the gap). That failed our check, as it did no better between like cases than predicting no change. On Si its +1/0 levels were on average 0.31 eV too low (28%), and its 0/−1 levels 0.13 eV too high (12%). Against 46 measured levels of main-group defects in bulk crystals, placed in the middle of such stacks' channels, HSE06 gave a value for 43, and was 0.13 eV off on average (7% of the gap). That missed our marks, but beat predicting no change between like cases. Against 24 measured levels of transition metals placed likewise, HSE06 was 0.18 eV off on average (13% of the gap). That passed our check. Against 9 measured levels in insulators, which are less surely assigned, HSE06 gave a value for 7, and was 0.54 eV off on average (8% of the insulator's calculated gap), mostly too low. That missed our marks, but beat predicting no change between like cases. Against 36 measured valence offsets at insulators, HSE06 was 0.73 eV off on average (36% of their size), mostly too low. That missed our marks, but beat predicting no change between like cases. HSE06's isotropic hyperfine couplings were a median of 22% from 9 measured ones. That missed our marks, but beat predicting no change between like cases. For amorphous Al₂O₃ on amorphous InGaZnO₄, the HSE06 barrier for holes from amorphous InGaZnO₄ into amorphous Al₂O₃, as a mean over its interfaces, is 1.21 eV (127%) under one laboratory's measurement, and has the opposite sign, so which side's band edge is the higher is probably wrong here."], "members": [{"member": "at a depth of 0.7 Å (O135, which was bonded to one Al, one Ga and one In)", "note": "In HSE06 these two charges are never the lowest together. In HSE06's charge +5 the passivant has left the vacancy's neighbours, and bonds only to O257 and O256. That charge's energies and levels are those of the open vacancy with the passivant beside it. In HSE06's charge +4 the passivant has left the vacancy's neighbours, and bonds only to O257 and O256. That charge's energies and levels are those of the open vacancy with the passivant beside it. With the passivant: In HSE06 these atoms have left their sites in the clean stack, by up to 1.9 Å: in charge +5 and +4, O236; in charge +3 and +2, N271. The energies and levels of such a charge include that rearrangement. With the passivant: In HSE06's charge +5 and +4 the stack has rebonded well beyond the defect, and an atom over 5 Å away has moved by over 1 Å. Its energy and levels include that rearrangement. With the passivant: In HSE06 the far atoms' potential fits the model of charge +5 and +4 poorly, so its correction is less sure.", "r²SCAN": 0.71}, {"member": "at a depth of 1.6 Å (O109, which was bonded to two In and two Zn)", "note": "In HSE06 these two charges are never the lowest together. In HSE06's charge +5 the passivant has left the vacancy's neighbours, and bonds only to O256 and O126. The vacancy has itself moved or spread, so that charge's energies and levels include a rearrangement, which the bare defect's may lack. Bare: In HSE06's charge +2 and +1 the stack has rebonded well beyond the defect, and an atom over 5 Å away has moved by over 1 Å. Its energy and levels include that rearrangement. With the passivant: In HSE06 these atoms have left their sites in the clean stack, by up to 2.6 Å: in charge +5, +4 and +3, In35, O224 and O258; in charge +2, In35. The energies and levels of such a charge include that rearrangement. With the passivant: In charge +4 the atoms ended in different forms in HSE06 and r²SCAN, so part of their difference is one of structure. With the passivant: In HSE06's charge +5, +4 and +3 the stack has rebonded well beyond the defect, and an atom over 5 Å away has moved by over 1 Å. Its energy and levels include that rearrangement. With the passivant: In HSE06 the far atoms' potential fits the model of charge +5 and +3 poorly, so its correction is less sure.", "HSE06": 3.02, "HISS": 3.71, "TASK": 2.33, "r²SCAN": 1.59}, {"member": "at a depth of 2.5 Å (O76, which was bonded to two In, one Ga and one Zn)", "note": "In HSE06 these two charges are never the lowest together. Bare: In r²SCAN charge +2 lies 2.48 eV lower, by its relaxation alone, once the defect has moved to a site nearby, which isn't counted here. Bare: In r²SCAN charge +1 lies 0.47 eV lower, by its relaxation alone, once the defect has moved to a site nearby, which isn't counted here. Bare: In charge +1 the atoms ended in different forms in HSE06 and r²SCAN, so part of their difference is one of structure. With the passivant: In HSE06 these atoms have left their sites in the clean stack, by up to 2.6 Å: in charge +5, +4 and +3, In24, Zn45, Zn48, O93 and O128; in charge +2, Zn45, Zn48, O93 and O128; in charge +1, O93 and O128; in charge −1, O93. The energies and levels of such a charge include that rearrangement. With the passivant: In charge +3 the atoms ended in different forms in HSE06 and r²SCAN, so part of their difference is one of structure. With the passivant: In HSE06's charge +5, +4, +3, +2 and +1 the stack has rebonded well beyond the defect, and an atom over 5 Å away has moved by over 1 Å. Its energy and levels include that rearrangement. With the passivant: In HSE06 the far atoms' potential fits the model of charge +5, +4 and +3 poorly, so its correction is less sure. ", "HSE06": 2.12, "HISS": 2.67}, {"member": "at a depth of 6.6 Å (O95, which was bonded to two Ga, one In and one Zn)", "note": "In HSE06 these two charges are never the lowest together. In HSE06's charge +5, +4 and +3 the passivated vacancy has moved or spread, by the test that the bare one has. Such a charge's energies and levels include that rearrangement. Bare: In HSE06 these atoms have left their sites in the clean stack, by up to 1.8 Å: in charge +1, Zn60 and O242; in charge 0, Zn60, O140 and O242. The energies and levels of such a charge include that rearrangement. With the passivant: In HSE06 charge +2 lies 0.36 eV lower, by its relaxation alone, once the defect has moved to a site nearby, which isn't counted here. With the passivant: In HSE06 these atoms have left their sites in the clean stack, by up to 2.7 Å: in charge +5 and +4, N271, Zn60, O75, O140 and O243; in charge +3, N271 and O140; in charge +2, N271; in charge +1, N271 and Zn60; in charge −1, Zn60. The energies and levels of such a charge include that rearrangement. With the passivant: In charge +5 and +1 the atoms ended in different forms in HSE06 and r²SCAN, so part of their difference is one of structure. With the passivant: In HSE06's charge +5, +4 and −1 the stack has rebonded well beyond the defect, and an atom over 5 Å away has moved by over 1 Å. Its energy and levels include that rearrangement. With the passivant: In HSE06 the far atoms' potential fits the model of charge +5, +4 and +3 poorly, so its correction is less sure.", "r²SCAN": 1.35}]}, {"quantity": "the level +3/+2 with the passivant, in eV over the valence edge of amorphous InGaZnO₄", "methods_and_checks": ["Plane-wave PAW DFT, with waves that fade out about a cutoff of 510 eV and end at 561, the one k-point (¼, ¼, ¼) and 0.01 eV of Gaussian smearing. The meta-GGA r²SCAN and the screened hybrid HSE06 each relaxed all the atoms, at a fixed lattice. The learned potential PET-MAD proposed the forms. Each defect is in its lowest held charge, and a group such as OH is whole unless a note says otherwise. A layer's band edges are calculated apart, in the same functional on a k-mesh, and lined up by the potential at its inner atoms. They are the bulk material's, and lack a thin layer's confinement, though a monolayer's are those of the lone sheet. A crystal's have r²SCAN's shift from spin–orbit coupling, which nothing else has, and a glass's lie in the tails of its bands. Against 10 measured activation energies of H₂'s reaction with dangling bonds and of the H's loss, with zero-point terms, HSE06 was 0.35 eV off on average (16% of their size). That missed our marks, but beat predicting no change between like cases. The others' mean misses were: HISS 0.36 eV (17%), r²SCAN 0.39 eV (18%). At the Si and Ge of a channel, its barriers counted from H₂ in the gas were on average 0.33 eV too low (21%), and its energies to free an H atom 0.48 eV too high (18%). Some of the measured barriers count from H₂ dissolved in the oxide, which could move that first error by 0.1 eV (6%) either way. Those are all in Si, SiGe, SiC or SiO₂, and no other material's, passivant's or step's energy was checked. r²SCAN's anharmonic X–H stretches were on average 2.6% from 12 measured ones, some of them on free surfaces. That failed our check, as it did no better between like cases than predicting no change. Against 10 measured levels of dangling bonds at Si and SiC under SiO₂, HSE06 was 0.58 eV off on average (28% of the gap). That failed our check, as it did no better between like cases than predicting no change. On Si its +1/0 levels were on average 0.31 eV too low (28%), and its 0/−1 levels 0.13 eV too high (12%). Against 46 measured levels of main-group defects in bulk crystals, placed in the middle of such stacks' channels, HSE06 gave a value for 43, and was 0.13 eV off on average (7% of the gap). That missed our marks, but beat predicting no change between like cases. Against 24 measured levels of transition metals placed likewise, HSE06 was 0.18 eV off on average (13% of the gap). That passed our check. Against 9 measured levels in insulators, which are less surely assigned, HSE06 gave a value for 7, and was 0.54 eV off on average (8% of the insulator's calculated gap), mostly too low. That missed our marks, but beat predicting no change between like cases. Against 36 measured valence offsets at insulators, HSE06 was 0.73 eV off on average (36% of their size), mostly too low. That missed our marks, but beat predicting no change between like cases. HSE06's isotropic hyperfine couplings were a median of 22% from 9 measured ones. That missed our marks, but beat predicting no change between like cases. For amorphous Al₂O₃ on amorphous InGaZnO₄, the HSE06 barrier for holes from amorphous InGaZnO₄ into amorphous Al₂O₃, as a mean over its interfaces, is 1.21 eV (127%) under one laboratory's measurement, and has the opposite sign, so which side's band edge is the higher is probably wrong here."], "members": [{"member": "at a depth of 0.7 Å (O135, which was bonded to one Al, one Ga and one In)", "note": "In HSE06 these two charges are never the lowest together. In HSE06's charge +5 the passivant has left the vacancy's neighbours, and bonds only to O257 and O256. That charge's energies and levels are those of the open vacancy with the passivant beside it. In HSE06's charge +4 the passivant has left the vacancy's neighbours, and bonds only to O257 and O256. That charge's energies and levels are those of the open vacancy with the passivant beside it. With the passivant: In HSE06 these atoms have left their sites in the clean stack, by up to 1.9 Å: in charge +5 and +4, O236; in charge +3 and +2, N271. The energies and levels of such a charge include that rearrangement. With the passivant: In HSE06's charge +5 and +4 the stack has rebonded well beyond the defect, and an atom over 5 Å away has moved by over 1 Å. Its energy and levels include that rearrangement. With the passivant: In HSE06 the far atoms' potential fits the model of charge +5 and +4 poorly, so its correction is less sure.", "HSE06": 1.3, "HISS": 1.77, "TASK": 0.77, "r²SCAN": 0.48}, {"member": "at a depth of 1.6 Å (O109, which was bonded to two In and two Zn)", "note": "In HSE06 these two charges are never the lowest together. In HSE06's charge +5 the passivant has left the vacancy's neighbours, and bonds only to O256 and O126. The vacancy has itself moved or spread, so that charge's energies and levels include a rearrangement, which the bare defect's may lack. Bare: In HSE06's charge +2 and +1 the stack has rebonded well beyond the defect, and an atom over 5 Å away has moved by over 1 Å. Its energy and levels include that rearrangement. With the passivant: In HSE06 these atoms have left their sites in the clean stack, by up to 2.6 Å: in charge +5, +4 and +3, In35, O224 and O258; in charge +2, In35. The energies and levels of such a charge include that rearrangement. With the passivant: In charge +4 the atoms ended in different forms in HSE06 and r²SCAN, so part of their difference is one of structure. With the passivant: In HSE06's charge +5, +4 and +3 the stack has rebonded well beyond the defect, and an atom over 5 Å away has moved by over 1 Å. Its energy and levels include that rearrangement. With the passivant: In HSE06 the far atoms' potential fits the model of charge +5 and +3 poorly, so its correction is less sure.", "HSE06": 2.75, "HISS": 3.39, "TASK": 1.23, "r²SCAN": 1.71}, {"member": "at a depth of 2.5 Å (O76, which was bonded to two In, one Ga and one Zn)", "note": "In HSE06 these two charges are never the lowest together. Bare: In r²SCAN charge +2 lies 2.48 eV lower, by its relaxation alone, once the defect has moved to a site nearby, which isn't counted here. Bare: In r²SCAN charge +1 lies 0.47 eV lower, by its relaxation alone, once the defect has moved to a site nearby, which isn't counted here. Bare: In charge +1 the atoms ended in different forms in HSE06 and r²SCAN, so part of their difference is one of structure. With the passivant: In HSE06 these atoms have left their sites in the clean stack, by up to 2.6 Å: in charge +5, +4 and +3, In24, Zn45, Zn48, O93 and O128; in charge +2, Zn45, Zn48, O93 and O128; in charge +1, O93 and O128; in charge −1, O93. The energies and levels of such a charge include that rearrangement. With the passivant: In charge +3 the atoms ended in different forms in HSE06 and r²SCAN, so part of their difference is one of structure. With the passivant: In HSE06's charge +5, +4, +3, +2 and +1 the stack has rebonded well beyond the defect, and an atom over 5 Å away has moved by over 1 Å. Its energy and levels include that rearrangement. With the passivant: In HSE06 the far atoms' potential fits the model of charge +5, +4 and +3 poorly, so its correction is less sure. ", "HSE06": 1.38, "HISS": 1.86, "TASK": -0.05, "r²SCAN": 0.49}, {"member": "at a depth of 6.6 Å (O95, which was bonded to two Ga, one In and one Zn)", "note": "In HSE06 these two charges are never the lowest together. In HSE06's charge +5, +4 and +3 the passivated vacancy has moved or spread, by the test that the bare one has. Such a charge's energies and levels include that rearrangement. Bare: In HSE06 these atoms have left their sites in the clean stack, by up to 1.8 Å: in charge +1, Zn60 and O242; in charge 0, Zn60, O140 and O242. The energies and levels of such a charge include that rearrangement. With the passivant: In HSE06 charge +2 lies 0.36 eV lower, by its relaxation alone, once the defect has moved to a site nearby, which isn't counted here. With the passivant: In HSE06 these atoms have left their sites in the clean stack, by up to 2.7 Å: in charge +5 and +4, N271, Zn60, O75, O140 and O243; in charge +3, N271 and O140; in charge +2, N271; in charge +1, N271 and Zn60; in charge −1, Zn60. The energies and levels of such a charge include that rearrangement. With the passivant: In charge +5 and +1 the atoms ended in different forms in HSE06 and r²SCAN, so part of their difference is one of structure. With the passivant: In HSE06's charge +5, +4 and −1 the stack has rebonded well beyond the defect, and an atom over 5 Å away has moved by over 1 Å. Its energy and levels include that rearrangement. With the passivant: In HSE06 the far atoms' potential fits the model of charge +5, +4 and +3 poorly, so its correction is less sure.", "r²SCAN": 0.97}]}, {"quantity": "the level +2/+1 with the passivant, in eV over the valence edge of amorphous InGaZnO₄", "methods_and_checks": ["Plane-wave PAW DFT, with waves that fade out about a cutoff of 510 eV and end at 561, the one k-point (¼, ¼, ¼) and 0.01 eV of Gaussian smearing. The meta-GGA r²SCAN and the screened hybrid HSE06 each relaxed all the atoms, at a fixed lattice. The learned potential PET-MAD proposed the forms. Each defect is in its lowest held charge, and a group such as OH is whole unless a note says otherwise. A layer's band edges are calculated apart, in the same functional on a k-mesh, and lined up by the potential at its inner atoms. They are the bulk material's, and lack a thin layer's confinement, though a monolayer's are those of the lone sheet. A crystal's have r²SCAN's shift from spin–orbit coupling, which nothing else has, and a glass's lie in the tails of its bands. Against 10 measured activation energies of H₂'s reaction with dangling bonds and of the H's loss, with zero-point terms, HSE06 was 0.35 eV off on average (16% of their size). That missed our marks, but beat predicting no change between like cases. The others' mean misses were: HISS 0.36 eV (17%), r²SCAN 0.39 eV (18%). At the Si and Ge of a channel, its barriers counted from H₂ in the gas were on average 0.33 eV too low (21%), and its energies to free an H atom 0.48 eV too high (18%). Some of the measured barriers count from H₂ dissolved in the oxide, which could move that first error by 0.1 eV (6%) either way. Those are all in Si, SiGe, SiC or SiO₂, and no other material's, passivant's or step's energy was checked. r²SCAN's anharmonic X–H stretches were on average 2.6% from 12 measured ones, some of them on free surfaces. That failed our check, as it did no better between like cases than predicting no change. Against 10 measured levels of dangling bonds at Si and SiC under SiO₂, HSE06 was 0.58 eV off on average (28% of the gap). That failed our check, as it did no better between like cases than predicting no change. On Si its +1/0 levels were on average 0.31 eV too low (28%), and its 0/−1 levels 0.13 eV too high (12%). Against 46 measured levels of main-group defects in bulk crystals, placed in the middle of such stacks' channels, HSE06 gave a value for 43, and was 0.13 eV off on average (7% of the gap). That missed our marks, but beat predicting no change between like cases. Against 24 measured levels of transition metals placed likewise, HSE06 was 0.18 eV off on average (13% of the gap). That passed our check. Against 9 measured levels in insulators, which are less surely assigned, HSE06 gave a value for 7, and was 0.54 eV off on average (8% of the insulator's calculated gap), mostly too low. That missed our marks, but beat predicting no change between like cases. Against 36 measured valence offsets at insulators, HSE06 was 0.73 eV off on average (36% of their size), mostly too low. That missed our marks, but beat predicting no change between like cases. HSE06's isotropic hyperfine couplings were a median of 22% from 9 measured ones. That missed our marks, but beat predicting no change between like cases. For amorphous Al₂O₃ on amorphous InGaZnO₄, the HSE06 barrier for holes from amorphous InGaZnO₄ into amorphous Al₂O₃, as a mean over its interfaces, is 1.21 eV (127%) under one laboratory's measurement, and has the opposite sign, so which side's band edge is the higher is probably wrong here."], "members": [{"member": "at a depth of 0.7 Å (O135, which was bonded to one Al, one Ga and one In)", "note": "In HSE06 these two charges are never the lowest together. In HSE06's charge +5 the passivant has left the vacancy's neighbours, and bonds only to O257 and O256. That charge's energies and levels are those of the open vacancy with the passivant beside it. In HSE06's charge +4 the passivant has left the vacancy's neighbours, and bonds only to O257 and O256. That charge's energies and levels are those of the open vacancy with the passivant beside it. With the passivant: In HSE06 these atoms have left their sites in the clean stack, by up to 1.9 Å: in charge +5 and +4, O236; in charge +3 and +2, N271. The energies and levels of such a charge include that rearrangement. With the passivant: In HSE06's charge +5 and +4 the stack has rebonded well beyond the defect, and an atom over 5 Å away has moved by over 1 Å. Its energy and levels include that rearrangement. With the passivant: In HSE06 the far atoms' potential fits the model of charge +5 and +4 poorly, so its correction is less sure.", "HSE06": 0.51, "TASK": -0.97}, {"member": "at a depth of 1.6 Å (O109, which was bonded to two In and two Zn)", "note": "In HSE06 these two charges are never the lowest together. In HSE06's charge +5 the passivant has left the vacancy's neighbours, and bonds only to O256 and O126. The vacancy has itself moved or spread, so that charge's energies and levels include a rearrangement, which the bare defect's may lack. Bare: In HSE06's charge +2 and +1 the stack has rebonded well beyond the defect, and an atom over 5 Å away has moved by over 1 Å. Its energy and levels include that rearrangement. With the passivant: In HSE06 these atoms have left their sites in the clean stack, by up to 2.6 Å: in charge +5, +4 and +3, In35, O224 and O258; in charge +2, In35. The energies and levels of such a charge include that rearrangement. With the passivant: In charge +4 the atoms ended in different forms in HSE06 and r²SCAN, so part of their difference is one of structure. With the passivant: In HSE06's charge +5, +4 and +3 the stack has rebonded well beyond the defect, and an atom over 5 Å away has moved by over 1 Å. Its energy and levels include that rearrangement. With the passivant: In HSE06 the far atoms' potential fits the model of charge +5 and +3 poorly, so its correction is less sure.", "HSE06": 1.36, "HISS": 1.89, "TASK": 0.56, "r²SCAN": 0.48}, {"member": "at a depth of 2.5 Å (O76, which was bonded to two In, one Ga and one Zn)", "note": "Bare: In r²SCAN charge +2 lies 2.48 eV lower, by its relaxation alone, once the defect has moved to a site nearby, which isn't counted here. Bare: In r²SCAN charge +1 lies 0.47 eV lower, by its relaxation alone, once the defect has moved to a site nearby, which isn't counted here. Bare: In charge +1 the atoms ended in different forms in HSE06 and r²SCAN, so part of their difference is one of structure. With the passivant: In HSE06 these atoms have left their sites in the clean stack, by up to 2.6 Å: in charge +5, +4 and +3, In24, Zn45, Zn48, O93 and O128; in charge +2, Zn45, Zn48, O93 and O128; in charge +1, O93 and O128; in charge −1, O93. The energies and levels of such a charge include that rearrangement. With the passivant: In charge +3 the atoms ended in different forms in HSE06 and r²SCAN, so part of their difference is one of structure. With the passivant: In HSE06's charge +5, +4, +3, +2 and +1 the stack has rebonded well beyond the defect, and an atom over 5 Å away has moved by over 1 Å. Its energy and levels include that rearrangement. With the passivant: In HSE06 the far atoms' potential fits the model of charge +5, +4 and +3 poorly, so its correction is less sure. ", "r²SCAN": 1.13}, {"member": "at a depth of 6.6 Å (O95, which was bonded to two Ga, one In and one Zn)", "note": "In HSE06 these two charges are never the lowest together. In HSE06's charge +5, +4 and +3 the passivated vacancy has moved or spread, by the test that the bare one has. Such a charge's energies and levels include that rearrangement. Bare: In HSE06 these atoms have left their sites in the clean stack, by up to 1.8 Å: in charge +1, Zn60 and O242; in charge 0, Zn60, O140 and O242. The energies and levels of such a charge include that rearrangement. With the passivant: In HSE06 charge +2 lies 0.36 eV lower, by its relaxation alone, once the defect has moved to a site nearby, which isn't counted here. With the passivant: In HSE06 these atoms have left their sites in the clean stack, by up to 2.7 Å: in charge +5 and +4, N271, Zn60, O75, O140 and O243; in charge +3, N271 and O140; in charge +2, N271; in charge +1, N271 and Zn60; in charge −1, Zn60. The energies and levels of such a charge include that rearrangement. With the passivant: In charge +5 and +1 the atoms ended in different forms in HSE06 and r²SCAN, so part of their difference is one of structure. With the passivant: In HSE06's charge +5, +4 and −1 the stack has rebonded well beyond the defect, and an atom over 5 Å away has moved by over 1 Å. Its energy and levels include that rearrangement. With the passivant: In HSE06 the far atoms' potential fits the model of charge +5, +4 and +3 poorly, so its correction is less sure.", "HSE06": 1.78, "HISS": 2.08, "TASK": 1.24, "r²SCAN": 1.04}]}, {"quantity": "the level +1/0 with the passivant, in eV over the valence edge of amorphous InGaZnO₄", "methods_and_checks": ["Plane-wave PAW DFT, with waves that fade out about a cutoff of 510 eV and end at 561, the one k-point (¼, ¼, ¼) and 0.01 eV of Gaussian smearing. The meta-GGA r²SCAN and the screened hybrid HSE06 each relaxed all the atoms, at a fixed lattice. The learned potential PET-MAD proposed the forms. Each defect is in its lowest held charge, and a group such as OH is whole unless a note says otherwise. A layer's band edges are calculated apart, in the same functional on a k-mesh, and lined up by the potential at its inner atoms. They are the bulk material's, and lack a thin layer's confinement, though a monolayer's are those of the lone sheet. A crystal's have r²SCAN's shift from spin–orbit coupling, which nothing else has, and a glass's lie in the tails of its bands. Against 10 measured activation energies of H₂'s reaction with dangling bonds and of the H's loss, with zero-point terms, HSE06 was 0.35 eV off on average (16% of their size). That missed our marks, but beat predicting no change between like cases. The others' mean misses were: HISS 0.36 eV (17%), r²SCAN 0.39 eV (18%). At the Si and Ge of a channel, its barriers counted from H₂ in the gas were on average 0.33 eV too low (21%), and its energies to free an H atom 0.48 eV too high (18%). Some of the measured barriers count from H₂ dissolved in the oxide, which could move that first error by 0.1 eV (6%) either way. Those are all in Si, SiGe, SiC or SiO₂, and no other material's, passivant's or step's energy was checked. r²SCAN's anharmonic X–H stretches were on average 2.6% from 12 measured ones, some of them on free surfaces. That failed our check, as it did no better between like cases than predicting no change. Against 10 measured levels of dangling bonds at Si and SiC under SiO₂, HSE06 was 0.58 eV off on average (28% of the gap). That failed our check, as it did no better between like cases than predicting no change. On Si its +1/0 levels were on average 0.31 eV too low (28%), and its 0/−1 levels 0.13 eV too high (12%). Against 46 measured levels of main-group defects in bulk crystals, placed in the middle of such stacks' channels, HSE06 gave a value for 43, and was 0.13 eV off on average (7% of the gap). That missed our marks, but beat predicting no change between like cases. Against 24 measured levels of transition metals placed likewise, HSE06 was 0.18 eV off on average (13% of the gap). That passed our check. Against 9 measured levels in insulators, which are less surely assigned, HSE06 gave a value for 7, and was 0.54 eV off on average (8% of the insulator's calculated gap), mostly too low. That missed our marks, but beat predicting no change between like cases. Against 36 measured valence offsets at insulators, HSE06 was 0.73 eV off on average (36% of their size), mostly too low. That missed our marks, but beat predicting no change between like cases. HSE06's isotropic hyperfine couplings were a median of 22% from 9 measured ones. That missed our marks, but beat predicting no change between like cases. For amorphous Al₂O₃ on amorphous InGaZnO₄, the HSE06 barrier for holes from amorphous InGaZnO₄ into amorphous Al₂O₃, as a mean over its interfaces, is 1.21 eV (127%) under one laboratory's measurement, and has the opposite sign, so which side's band edge is the higher is probably wrong here."], "members": [{"member": "at a depth of 0.7 Å (O135, which was bonded to one Al, one Ga and one In)", "note": "In HSE06's charge +5 the passivant has left the vacancy's neighbours, and bonds only to O257 and O256. That charge's energies and levels are those of the open vacancy with the passivant beside it. In HSE06's charge +4 the passivant has left the vacancy's neighbours, and bonds only to O257 and O256. That charge's energies and levels are those of the open vacancy with the passivant beside it. With the passivant: In HSE06 these atoms have left their sites in the clean stack, by up to 1.9 Å: in charge +5 and +4, O236; in charge +3 and +2, N271. The energies and levels of such a charge include that rearrangement. With the passivant: In HSE06's charge +5 and +4 the stack has rebonded well beyond the defect, and an atom over 5 Å away has moved by over 1 Å. Its energy and levels include that rearrangement. With the passivant: In HSE06 the far atoms' potential fits the model of charge +5 and +4 poorly, so its correction is less sure.", "HSE06": 2.06, "HISS": 2.48, "r²SCAN": 0.96}, {"member": "at a depth of 1.6 Å (O109, which was bonded to two In and two Zn)", "note": "In HSE06 these two charges are never the lowest together. In HSE06's charge +5 the passivant has left the vacancy's neighbours, and bonds only to O256 and O126. The vacancy has itself moved or spread, so that charge's energies and levels include a rearrangement, which the bare defect's may lack. Bare: In HSE06's charge +2 and +1 the stack has rebonded well beyond the defect, and an atom over 5 Å away has moved by over 1 Å. Its energy and levels include that rearrangement. With the passivant: In HSE06 these atoms have left their sites in the clean stack, by up to 2.6 Å: in charge +5, +4 and +3, In35, O224 and O258; in charge +2, In35. The energies and levels of such a charge include that rearrangement. With the passivant: In charge +4 the atoms ended in different forms in HSE06 and r²SCAN, so part of their difference is one of structure. With the passivant: In HSE06's charge +5, +4 and +3 the stack has rebonded well beyond the defect, and an atom over 5 Å away has moved by over 1 Å. Its energy and levels include that rearrangement. With the passivant: In HSE06 the far atoms' potential fits the model of charge +5 and +3 poorly, so its correction is less sure.", "HSE06": 1.55, "HISS": 1.89, "TASK": 0.36, "r²SCAN": 0.48}, {"member": "at a depth of 2.5 Å (O76, which was bonded to two In, one Ga and one Zn)", "note": "In HSE06 these two charges are never the lowest together. Bare: In r²SCAN charge +2 lies 2.48 eV lower, by its relaxation alone, once the defect has moved to a site nearby, which isn't counted here. Bare: In r²SCAN charge +1 lies 0.47 eV lower, by its relaxation alone, once the defect has moved to a site nearby, which isn't counted here. Bare: In charge +1 the atoms ended in different forms in HSE06 and r²SCAN, so part of their difference is one of structure. With the passivant: In HSE06 these atoms have left their sites in the clean stack, by up to 2.6 Å: in charge +5, +4 and +3, In24, Zn45, Zn48, O93 and O128; in charge +2, Zn45, Zn48, O93 and O128; in charge +1, O93 and O128; in charge −1, O93. The energies and levels of such a charge include that rearrangement. With the passivant: In charge +3 the atoms ended in different forms in HSE06 and r²SCAN, so part of their difference is one of structure. With the passivant: In HSE06's charge +5, +4, +3, +2 and +1 the stack has rebonded well beyond the defect, and an atom over 5 Å away has moved by over 1 Å. Its energy and levels include that rearrangement. With the passivant: In HSE06 the far atoms' potential fits the model of charge +5, +4 and +3 poorly, so its correction is less sure. ", "HISS": 3.33, "TASK": 1.11, "r²SCAN": 1.45}, {"member": "at a depth of 6.6 Å (O95, which was bonded to two Ga, one In and one Zn)", "note": "In HSE06 these two charges are never the lowest together. In HSE06's charge +5, +4 and +3 the passivated vacancy has moved or spread, by the test that the bare one has. Such a charge's energies and levels include that rearrangement. Bare: In HSE06 these atoms have left their sites in the clean stack, by up to 1.8 Å: in charge +1, Zn60 and O242; in charge 0, Zn60, O140 and O242. The energies and levels of such a charge include that rearrangement. With the passivant: In HSE06 charge +2 lies 0.36 eV lower, by its relaxation alone, once the defect has moved to a site nearby, which isn't counted here. With the passivant: In HSE06 these atoms have left their sites in the clean stack, by up to 2.7 Å: in charge +5 and +4, N271, Zn60, O75, O140 and O243; in charge +3, N271 and O140; in charge +2, N271; in charge +1, N271 and Zn60; in charge −1, Zn60. The energies and levels of such a charge include that rearrangement. With the passivant: In charge +5 and +1 the atoms ended in different forms in HSE06 and r²SCAN, so part of their difference is one of structure. With the passivant: In HSE06's charge +5, +4 and −1 the stack has rebonded well beyond the defect, and an atom over 5 Å away has moved by over 1 Å. Its energy and levels include that rearrangement. With the passivant: In HSE06 the far atoms' potential fits the model of charge +5, +4 and +3 poorly, so its correction is less sure.", "HSE06": 1.75, "HISS": 2.35, "TASK": 0.27, "r²SCAN": 0.63}]}, {"quantity": "the level 0/−1 with the passivant, in eV over the valence edge of amorphous InGaZnO₄", "methods_and_checks": ["Plane-wave PAW DFT, with waves that fade out about a cutoff of 510 eV and end at 561, the one k-point (¼, ¼, ¼) and 0.01 eV of Gaussian smearing. The meta-GGA r²SCAN and the screened hybrid HSE06 each relaxed all the atoms, at a fixed lattice. The learned potential PET-MAD proposed the forms. Each defect is in its lowest held charge, and a group such as OH is whole unless a note says otherwise. A layer's band edges are calculated apart, in the same functional on a k-mesh, and lined up by the potential at its inner atoms. They are the bulk material's, and lack a thin layer's confinement, though a monolayer's are those of the lone sheet. A crystal's have r²SCAN's shift from spin–orbit coupling, which nothing else has, and a glass's lie in the tails of its bands. Against 10 measured activation energies of H₂'s reaction with dangling bonds and of the H's loss, with zero-point terms, HSE06 was 0.35 eV off on average (16% of their size). That missed our marks, but beat predicting no change between like cases. The others' mean misses were: HISS 0.36 eV (17%), r²SCAN 0.39 eV (18%). At the Si and Ge of a channel, its barriers counted from H₂ in the gas were on average 0.33 eV too low (21%), and its energies to free an H atom 0.48 eV too high (18%). Some of the measured barriers count from H₂ dissolved in the oxide, which could move that first error by 0.1 eV (6%) either way. Those are all in Si, SiGe, SiC or SiO₂, and no other material's, passivant's or step's energy was checked. r²SCAN's anharmonic X–H stretches were on average 2.6% from 12 measured ones, some of them on free surfaces. That failed our check, as it did no better between like cases than predicting no change. Against 10 measured levels of dangling bonds at Si and SiC under SiO₂, HSE06 was 0.58 eV off on average (28% of the gap). That failed our check, as it did no better between like cases than predicting no change. On Si its +1/0 levels were on average 0.31 eV too low (28%), and its 0/−1 levels 0.13 eV too high (12%). Against 46 measured levels of main-group defects in bulk crystals, placed in the middle of such stacks' channels, HSE06 gave a value for 43, and was 0.13 eV off on average (7% of the gap). That missed our marks, but beat predicting no change between like cases. Against 24 measured levels of transition metals placed likewise, HSE06 was 0.18 eV off on average (13% of the gap). That passed our check. Against 9 measured levels in insulators, which are less surely assigned, HSE06 gave a value for 7, and was 0.54 eV off on average (8% of the insulator's calculated gap), mostly too low. That missed our marks, but beat predicting no change between like cases. Against 36 measured valence offsets at insulators, HSE06 was 0.73 eV off on average (36% of their size), mostly too low. That missed our marks, but beat predicting no change between like cases. HSE06's isotropic hyperfine couplings were a median of 22% from 9 measured ones. That missed our marks, but beat predicting no change between like cases. For amorphous Al₂O₃ on amorphous InGaZnO₄, the HSE06 barrier for holes from amorphous InGaZnO₄ into amorphous Al₂O₃, as a mean over its interfaces, is 1.21 eV (127%) under one laboratory's measurement, and has the opposite sign, so which side's band edge is the higher is probably wrong here."], "members": [{"member": "at a depth of 0.7 Å (O135, which was bonded to one Al, one Ga and one In)", "note": "In HSE06's charge +5 the passivant has left the vacancy's neighbours, and bonds only to O257 and O256. That charge's energies and levels are those of the open vacancy with the passivant beside it. In HSE06's charge +4 the passivant has left the vacancy's neighbours, and bonds only to O257 and O256. That charge's energies and levels are those of the open vacancy with the passivant beside it. With the passivant: In HSE06 these atoms have left their sites in the clean stack, by up to 1.9 Å: in charge +5 and +4, O236; in charge +3 and +2, N271. The energies and levels of such a charge include that rearrangement. With the passivant: In HSE06's charge +5 and +4 the stack has rebonded well beyond the defect, and an atom over 5 Å away has moved by over 1 Å. Its energy and levels include that rearrangement. With the passivant: In HSE06 the far atoms' potential fits the model of charge +5 and +4 poorly, so its correction is less sure.", "HSE06": 2.33, "HISS": 2.97, "TASK": 1.69, "r²SCAN": 1.6}, {"member": "at a depth of 1.6 Å (O109, which was bonded to two In and two Zn)", "note": "In HSE06 these two charges are never the lowest together. In HSE06's charge +5 the passivant has left the vacancy's neighbours, and bonds only to O256 and O126. The vacancy has itself moved or spread, so that charge's energies and levels include a rearrangement, which the bare defect's may lack. Bare: In HSE06's charge +2 and +1 the stack has rebonded well beyond the defect, and an atom over 5 Å away has moved by over 1 Å. Its energy and levels include that rearrangement. With the passivant: In HSE06 these atoms have left their sites in the clean stack, by up to 2.6 Å: in charge +5, +4 and +3, In35, O224 and O258; in charge +2, In35. The energies and levels of such a charge include that rearrangement. With the passivant: In charge +4 the atoms ended in different forms in HSE06 and r²SCAN, so part of their difference is one of structure. With the passivant: In HSE06's charge +5, +4 and +3 the stack has rebonded well beyond the defect, and an atom over 5 Å away has moved by over 1 Å. Its energy and levels include that rearrangement. With the passivant: In HSE06 the far atoms' potential fits the model of charge +5 and +3 poorly, so its correction is less sure.", "HSE06": 1.64, "HISS": 2.31, "TASK": 0.83, "r²SCAN": 0.86}, {"member": "at a depth of 2.5 Å (O76, which was bonded to two In, one Ga and one Zn)", "note": "In HSE06 these two charges are never the lowest together. Bare: In r²SCAN charge +2 lies 2.48 eV lower, by its relaxation alone, once the defect has moved to a site nearby, which isn't counted here. Bare: In r²SCAN charge +1 lies 0.47 eV lower, by its relaxation alone, once the defect has moved to a site nearby, which isn't counted here. Bare: In charge +1 the atoms ended in different forms in HSE06 and r²SCAN, so part of their difference is one of structure. With the passivant: In HSE06 these atoms have left their sites in the clean stack, by up to 2.6 Å: in charge +5, +4 and +3, In24, Zn45, Zn48, O93 and O128; in charge +2, Zn45, Zn48, O93 and O128; in charge +1, O93 and O128; in charge −1, O93. The energies and levels of such a charge include that rearrangement. With the passivant: In charge +3 the atoms ended in different forms in HSE06 and r²SCAN, so part of their difference is one of structure. With the passivant: In HSE06's charge +5, +4, +3, +2 and +1 the stack has rebonded well beyond the defect, and an atom over 5 Å away has moved by over 1 Å. Its energy and levels include that rearrangement. With the passivant: In HSE06 the far atoms' potential fits the model of charge +5, +4 and +3 poorly, so its correction is less sure. ", "HSE06": 1.29, "HISS": 1.89, "TASK": 0.61, "r²SCAN": 0.56}, {"member": "at a depth of 6.6 Å (O95, which was bonded to two Ga, one In and one Zn)", "note": "In HSE06 these two charges are never the lowest together. In HSE06's charge +5, +4 and +3 the passivated vacancy has moved or spread, by the test that the bare one has. Such a charge's energies and levels include that rearrangement. Bare: In HSE06 these atoms have left their sites in the clean stack, by up to 1.8 Å: in charge +1, Zn60 and O242; in charge 0, Zn60, O140 and O242. The energies and levels of such a charge include that rearrangement. With the passivant: In HSE06 charge +2 lies 0.36 eV lower, by its relaxation alone, once the defect has moved to a site nearby, which isn't counted here. With the passivant: In HSE06 these atoms have left their sites in the clean stack, by up to 2.7 Å: in charge +5 and +4, N271, Zn60, O75, O140 and O243; in charge +3, N271 and O140; in charge +2, N271; in charge +1, N271 and Zn60; in charge −1, Zn60. The energies and levels of such a charge include that rearrangement. With the passivant: In charge +5 and +1 the atoms ended in different forms in HSE06 and r²SCAN, so part of their difference is one of structure. With the passivant: In HSE06's charge +5, +4 and −1 the stack has rebonded well beyond the defect, and an atom over 5 Å away has moved by over 1 Å. Its energy and levels include that rearrangement. With the passivant: In HSE06 the far atoms' potential fits the model of charge +5, +4 and +3 poorly, so its correction is less sure."}]}, {"quantity": "the level +4/−1 with the passivant, in eV over the valence edge of amorphous InGaZnO₄", "methods_and_checks": ["Plane-wave PAW DFT, with waves that fade out about a cutoff of 510 eV and end at 561, the one k-point (¼, ¼, ¼) and 0.01 eV of Gaussian smearing. The meta-GGA r²SCAN and the screened hybrid HSE06 each relaxed all the atoms, at a fixed lattice. The learned potential PET-MAD proposed the forms. Each defect is in its lowest held charge, and a group such as OH is whole unless a note says otherwise. A layer's band edges are calculated apart, in the same functional on a k-mesh, and lined up by the potential at its inner atoms. They are the bulk material's, and lack a thin layer's confinement, though a monolayer's are those of the lone sheet. A crystal's have r²SCAN's shift from spin–orbit coupling, which nothing else has, and a glass's lie in the tails of its bands. Against 10 measured activation energies of H₂'s reaction with dangling bonds and of the H's loss, with zero-point terms, HSE06 was 0.35 eV off on average (16% of their size). That missed our marks, but beat predicting no change between like cases. The others' mean misses were: HISS 0.36 eV (17%), r²SCAN 0.39 eV (18%). At the Si and Ge of a channel, its barriers counted from H₂ in the gas were on average 0.33 eV too low (21%), and its energies to free an H atom 0.48 eV too high (18%). Some of the measured barriers count from H₂ dissolved in the oxide, which could move that first error by 0.1 eV (6%) either way. Those are all in Si, SiGe, SiC or SiO₂, and no other material's, passivant's or step's energy was checked. r²SCAN's anharmonic X–H stretches were on average 2.6% from 12 measured ones, some of them on free surfaces. That failed our check, as it did no better between like cases than predicting no change. Against 10 measured levels of dangling bonds at Si and SiC under SiO₂, HSE06 was 0.58 eV off on average (28% of the gap). That failed our check, as it did no better between like cases than predicting no change. On Si its +1/0 levels were on average 0.31 eV too low (28%), and its 0/−1 levels 0.13 eV too high (12%). Against 46 measured levels of main-group defects in bulk crystals, placed in the middle of such stacks' channels, HSE06 gave a value for 43, and was 0.13 eV off on average (7% of the gap). That missed our marks, but beat predicting no change between like cases. Against 24 measured levels of transition metals placed likewise, HSE06 was 0.18 eV off on average (13% of the gap). That passed our check. Against 9 measured levels in insulators, which are less surely assigned, HSE06 gave a value for 7, and was 0.54 eV off on average (8% of the insulator's calculated gap), mostly too low. That missed our marks, but beat predicting no change between like cases. Against 36 measured valence offsets at insulators, HSE06 was 0.73 eV off on average (36% of their size), mostly too low. That missed our marks, but beat predicting no change between like cases. HSE06's isotropic hyperfine couplings were a median of 22% from 9 measured ones. That missed our marks, but beat predicting no change between like cases. For amorphous Al₂O₃ on amorphous InGaZnO₄, the HSE06 barrier for holes from amorphous InGaZnO₄ into amorphous Al₂O₃, as a mean over its interfaces, is 1.21 eV (127%) under one laboratory's measurement, and has the opposite sign, so which side's band edge is the higher is probably wrong here."], "members": [{"member": "at a depth of 1.6 Å (O109, which was bonded to two In and two Zn)", "note": "In HSE06's charge +5 the passivant has left the vacancy's neighbours, and bonds only to O256 and O126. The vacancy has itself moved or spread, so that charge's energies and levels include a rearrangement, which the bare defect's may lack. Bare: In HSE06's charge +2 and +1 the stack has rebonded well beyond the defect, and an atom over 5 Å away has moved by over 1 Å. Its energy and levels include that rearrangement. With the passivant: In HSE06 these atoms have left their sites in the clean stack, by up to 2.6 Å: in charge +5, +4 and +3, In35, O224 and O258; in charge +2, In35. The energies and levels of such a charge include that rearrangement. With the passivant: In charge +4 the atoms ended in different forms in HSE06 and r²SCAN, so part of their difference is one of structure. With the passivant: In HSE06's charge +5, +4 and +3 the stack has rebonded well beyond the defect, and an atom over 5 Å away has moved by over 1 Å. Its energy and levels include that rearrangement. With the passivant: In HSE06 the far atoms' potential fits the model of charge +5 and +3 poorly, so its correction is less sure.", "HSE06": 2.06, "HISS": 2.64, "TASK": 1.06, "r²SCAN": 1.03}, {"member": "at a depth of 6.6 Å (O95, which was bonded to two Ga, one In and one Zn)", "note": "In HSE06's charge +5, +4 and +3 the passivated vacancy has moved or spread, by the test that the bare one has. Such a charge's energies and levels include that rearrangement. Bare: In HSE06 these atoms have left their sites in the clean stack, by up to 1.8 Å: in charge +1, Zn60 and O242; in charge 0, Zn60, O140 and O242. The energies and levels of such a charge include that rearrangement. With the passivant: In HSE06 charge +2 lies 0.36 eV lower, by its relaxation alone, once the defect has moved to a site nearby, which isn't counted here. With the passivant: In HSE06 these atoms have left their sites in the clean stack, by up to 2.7 Å: in charge +5 and +4, N271, Zn60, O75, O140 and O243; in charge +3, N271 and O140; in charge +2, N271; in charge +1, N271 and Zn60; in charge −1, Zn60. The energies and levels of such a charge include that rearrangement. With the passivant: In charge +5 and +1 the atoms ended in different forms in HSE06 and r²SCAN, so part of their difference is one of structure. With the passivant: In HSE06's charge +5, +4 and −1 the stack has rebonded well beyond the defect, and an atom over 5 Å away has moved by over 1 Å. Its energy and levels include that rearrangement. With the passivant: In HSE06 the far atoms' potential fits the model of charge +5, +4 and +3 poorly, so its correction is less sure.", "HSE06": 1.8, "HISS": 2.28, "TASK": 0.87, "r²SCAN": 0.88}], "agreement": {"margin": 0.05, "HISS against HSE06": {"on_each_member's_sign": {"agree": 2, "disagree": 0}, "on_each_pair's_order": {"agree": 1, "disagree": 0}, "mean_absolute_difference_as_percent_of_the_mean_size": 27.5, "mean_absolute_difference_in_changes_between_members_as_percent_of_their_mean_size": 38.5}, "TASK against HSE06": {"on_each_member's_sign": {"agree": 2, "disagree": 0}, "on_each_pair's_order": {"agree": 1, "disagree": 0}, "mean_difference": -0.965, "mean_absolute_difference_as_percent_of_the_mean_size": 50.0, "mean_absolute_difference_in_changes_between_members_as_percent_of_their_mean_size": 26.9}, "r²SCAN against HSE06": {"on_each_member's_sign": {"agree": 2, "disagree": 0}, "on_each_pair's_order": {"agree": 1, "disagree": 0}, "mean_difference": -0.975, "mean_absolute_difference_as_percent_of_the_mean_size": 50.5, "mean_absolute_difference_in_changes_between_members_as_percent_of_their_mean_size": 42.3}}}]}